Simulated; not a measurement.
{"formula": "ZnGa2O4", "space_group": "Fd-3m", "property": "the elastic constants, and the bulk, shear and Young's moduli, in a hybrid", "method": {"name": "small strains in a hybrid, starting from the crystal as relaxed in r²SCAN0", "program": "dft", "run_in": "r²SCAN0", "as_run": ["The DFT code strained the relaxed crystal in r²SCAN0. Its stresses are corrected for a coarse k-mesh by runs of r²SCAN."], "in_general": "The crystal is strained slightly along each independent direction, in the hybrid that relaxed it and its own magnetic order. Each cell's atoms are relaxed on a coarse k-mesh, and r²SCAN's change of stress on a fine one corrects for that, except in a magnetic or correlated insulator, or where a strain nearly closes r²SCAN's gap. The moduli are Hill's means at 0 K. The DFT code relaxes the crystal and each strained cell's atoms, and gives the stresses. Our own scripts combine them and fit the constants."}, "notes": ["The DFT code strained the relaxed crystal in r²SCAN0. Its stresses are corrected for a coarse k-mesh by runs of r²SCAN."], "values": {"bulk_modulus_in_GPa": 214, "shear_modulus_in_GPa": 95, "Young's_modulus_in_GPa": 247}, "structure": {"origin_choice": 2, "cell": {"a": 8.27}, "sites": [["Zn", "8a", 0.125, 0.125, 0.125], ["Ga", "16d", 0.5, 0.5, 0.5], ["O", "32e", 0.2619, 0.2619, 0.2619]], "relaxed_in": "r²SCAN0", "starting_structure": "a calculated one from the Materials Project"}, "notes_on_the_results": {"notes": ["Elastic constants in GPa (atoms relaxed under strains of about 1%): C₁₁ = 294, C₁₂ = 174, C₄₄ = 128.", "A polycrystal, by Hill's mean: bulk modulus 214 GPa, shear modulus 94.5 GPa, Young's modulus 247 GPa, Poisson's ratio 0.31.", "Held at the hybrid's lattice and not its own, and with its atoms relaxed, r²SCAN gives a bulk modulus of 217 GPa and a shear modulus of 88.1 GPa."]}, "run_times": {"this_calculation": ["r²SCAN relaxation in a fixed cell for the elastic constants (14 atoms, 5×5×5 k-mesh, 3 steps): 21 s on 4 vCPUs (AMD EPYC).", "r²SCAN relaxation in a fixed cell for the elastic constants, 2 runs (14 atoms, 5×5×5 k-mesh, 5 steps): 9 to 27 s each on 16 vCPUs (AMD EPYC).", "r²SCAN0 relaxation in a fixed cell for the elastic constants, 2 runs (14 atoms, 3×3×3 k-mesh, 3 steps): 37 to 90 s each on 16 vCPUs (AMD EPYC).", "r²SCAN single point for the elastic constants, 4 runs (14 atoms): from 5 s (3×3×3 k-mesh) to 11 s (5×5×5 k-mesh) on 4 vCPUs (AMD EPYC), summing to 31 s.", "Together these used 47 vCPU-minutes."]}}